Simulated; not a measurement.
{"formula": "CaBi2Sb", "space_group": "P4/mmm", "property": "Bader charges", "method": {"name": "r²SCAN+rVV10, with Bader's analysis of the density", "program": "our DFT code", "known_error": "In our tests on over 100 crystals, our DFT code's and VASP's mean charges of an element differed by 0.01 e in the median, and by about 0.3 e at most, in perchlorates, where our DFT code's match a calculation with all the electrons."}, "notes": ["A Bader charge is not an oxidation state: in a salt it's usually smaller, and in an alloy it also counts how the atoms share the space.", "Our own script averages the atoms' charges, and gives any maximum of the density on a bond between two like atoms of a non-metal or metalloid to those atoms.", "Electrons between the atoms, as in an electride, count as an atom's unless the density has a maximum there.", "The values leave out spin–orbit coupling."], "values": {"mean_charges_e": {"Ca": 1.38, "Bi": -0.32, "Sb": -0.73}, "mean_basin_volumes_Å3": {"Ca": 15.1, "Bi": 33.3, "Sb": 35.3}}, "structure": {"cell": {"a": 4.764, "c": 5.15}, "sites": [["Ca", "1a", 0, 0, 0], ["Bi", "2e", 0, 0.5, 0.5], ["Sb", "1c", 0.5, 0.5, 0]], "relaxed_in": "r²SCAN+rVV10", "starting_structure": "a calculated one from the Alexandria database"}, "ground_state": {"method": "r²SCAN+rVV10", "program": "our DFT code", "energy_above_hull_meV_per_atom": 126, "magnetic_order": "none"}, "run_times": {"this_property": ["Our DFT code, r²SCAN+rVV10 single point with Bader charges (4 atoms, 1,764 k-points): 23 s on 4 vCPUs (AMD EPYC)."]}}